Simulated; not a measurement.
{"material": "monolayer MoSSe (S side down) on Rh(100)", "family": "contacts to monolayer semiconductors", "design": {"channel": "S-down-MoSSe", "contact": "Rh", "face": "(100)"}, "system": "monolayer MoSSe (S side down) on Rh(100)", "channel": "MoSSe (S side down)", "contact": "Rh", "contact_structure": "fcc", "contact_face": "(100)", "method": "One unstrained sheet on a slab of the contact, relaxed in r²SCAN+rVV10 by our DFT code, with 0.1 eV of Gaussian smearing, from a structure that the learned potential PET-MAD had chosen and relaxed. The free sheet's HSE06 band edges, with spin–orbit shifts from r²SCAN in VASP, are placed by the electrostatic potential at the sheet's innermost atoms. The values are the cells' weighted mean.", "check_against_measurements": {"summary": "Against published spectra of 18 monolayers on clean conductors (such as those of Bruix et al.), hole barriers were 0.20 eV off (root mean square, and 0.64 at worst), and the change from one channel to another 0.13 eV off, while three monolayer transistors' electron barriers (Xing et al. and Liu et al.) were 0.16 to 0.63 eV under the calculated ones. The change from one contact to another is much less sure: in those spectra it was 0.23 eV off, no better than predicting no change (0.20), and in devices, mostly of thicker flakes that were calculated as one sheet, it was 0.34 eV off against 0.42, a gain that rests on one laboratory's series, with only 5 of 14 large calculated changes measured at half their size or more. One more measured contact gave no result, as its relaxation didn't settle. A later comparison, with one spectrum each of MoSSe, WSSe, PtTe₂, phosphorene, arsenene and PbI₂ (such as that of Sakano et al.), was worse: their hole barriers were 0.38 eV off (0.73 for phosphorene), and a change of channel 0.41 eV, against 0.73 for predicting none. Beyond those, only the dichalcogenides of Mo and W, PtSe₂, InSe and GaSe were compared. The other properties, the metallic compounds and most of the other contacts weren't.", "properties": {"electron barrier": {"bar": "missed, with an error of 0.23 eV in a change of contact in spectra, against 0.20 for predicting no change, though it met the bar in devices and, over all the spectra, for a change of channel", "least_change_taken_as_resolved": "0.45 eV"}, "hole barrier": {"bar": "missed, with an error of 0.23 eV in a change of contact in spectra, against 0.20 for predicting no change, though it met the bar in devices and, over all the spectra, for a change of channel", "least_change_taken_as_resolved": "0.45 eV"}}, "failed": {"a barrier's change between two contacts, against spectra": "an error in a change of 0.23 eV, against a bar of 0.40 and 0.20 for predicting no change, though it beat that against devices"}}, "limits": "This is an ideal, clean and static contact to an undoped sheet, unlike a metal that is evaporated straight onto one. The free sheet's edges are moved rigidly, which leaves out the contact's screening of the gap and the mixing of their states. Barriers read from transistors can be far lower. Only pure Fe, Co and Ni have spin, and no charge density wave is looked for, though a contact's free top layer can relax into one. The sheet can shift one thin slab's work function by up to about 0.3 eV.", "notes": ["its edges are moved with the potential at its middle, so once carriers enter a band that lies on one side, the barriers can be off by about 0.3 eV"], "caution": "Some of these results are doubtful; see the notes after them.", "definitions": "The electron barrier is the sheet's conduction edge less the Fermi level, and the hole barrier the Fermi level less its valence edge. The spacing is between the two facing planes of atoms. The work of separation parts the two without letting either relax.", "free_sheet": {"structure": "Janus 2H", "lattice_A": [3.237, 3.237], "ionisation_energy_eV": 6.376, "electron_affinity_eV": 4.429}, "values": {"electron_barrier_eV": 0.767, "hole_barrier_eV": 1.18, "work_function_of_slab_underside_eV": 5.197, "vacuum_level_change_on_adding_sheet_eV": -0.833, "rigid_work_of_separation_J_per_m2": 1.986, "spacing_between_outer_planes_A": 2.037}, "cells": [{"contact_thickness": "5 planes", "contact_strains": [0.0255, -0.0132], "area_A2": 108.87, "weight": 0.5, "values": {"electron_barrier_eV": 0.778, "hole_barrier_eV": 1.169, "work_function_of_slab_underside_eV": 5.2, "vacuum_level_change_on_adding_sheet_eV": -0.829, "rigid_work_of_separation_J_per_m2": 1.99, "spacing_between_outer_planes_A": 2.03}, "largest_force_eV_per_A": 0.028, "structure_from_learned_potential": {"cell_A": [[0.0, 11.212, 0.0], [-9.71, -5.606, 0.0], [0.0, 0.0, 26.888]], "symbols": ["Mo", "S", "Se", "Mo", "S", "Se", "Mo", "S", "Se", "Mo", "S", "Se", "Mo", "S", "Se", "Mo", "S", "Se", "Mo", "S", "Se", "Mo", "S", "Se", "Mo", "S", "Se", "Mo", "S", "Se", "Mo", "S", "Se", "Mo", "S", "Se", "Rh", "Rh", "Rh", "Rh", "Rh", "Rh", "Rh", "Rh", "Rh", "Rh", "Rh", "Rh", "Rh", "Rh", "Rh", "Rh", "Rh", "Rh", "Rh", "Rh", "Rh", "Rh", "Rh", "Rh", "Rh", "Rh", "Rh", "Rh", "Rh", "Rh", "Rh", "Rh", "Rh", "Rh", "Rh", "Rh", "Rh", "Rh", "Rh", "Rh", "Rh", "Rh", "Rh", "Rh", "Rh", "Rh", "Rh", "Rh", "Rh", "Rh", "Rh", "Rh", "Rh", "Rh", "Rh", "Rh", "Rh", "Rh", "Rh", "Rh", "Rh", "Rh", "Rh", "Rh", "Rh", "Rh", "Rh", "Rh", "Rh", "Rh", "Rh", "Rh", "Rh", "Rh", "Rh"], "positions_A": [[-9.308, -3.317, 18.198], [-9.328, -1.493, 16.651], [-9.298, -1.427, 19.845], [-6.04, -3.316, 18.208], [-6.029, -1.499, 16.658], [-6.043, -1.422, 19.847], [-7.672, -0.534, 18.137], [-7.67, 1.294, 16.529], [-7.663, 1.371, 19.757], [-9.28, 2.29, 18.079], [-9.22, 4.233, 16.536], [-9.279, 4.135, 19.804], [-4.42, -0.527, 18.138], [-4.418, 1.305, 16.527], [-4.466, 1.359, 19.789], [-6.052, 2.291, 18.071], [-6.074, 4.262, 16.557], [-6.054, 4.133, 19.804], [-7.669, 5.131, 18.162], [-7.672, 7.02, 16.68], [-7.676, 6.963, 19.888], [-1.183, -0.5, 18.154], [-1.201, 1.374, 16.624], [-1.236, 1.356, 19.85], [-2.846, 2.289, 18.137], [-2.9, 4.165, 16.581], [-2.826, 4.152, 19.831], [-4.436, 5.117, 18.166], [-4.421, 6.997, 16.654], [-4.397, 6.967, 19.87], [-1.213, 5.082, 18.144], [-1.212, 6.92, 16.541], [-1.152, 6.962, 19.805], [-2.78, 7.893, 18.159], [-2.735, 9.749, 16.609], [-2.796, 9.771, 19.832], [-0.01, -0.042, 14.476], [0.032, 3.748, 14.455], [-1.882, 1.864, 14.459], [-3.875, 0.035, 14.486], [-5.841, -1.858, 14.456], [-7.758, -3.766, 14.47], [-0.049, 7.489, 14.482], [-1.947, 5.617, 14.489], [-3.829, 3.732, 14.451], [-5.798, 1.892, 14.482], [-7.77, 0.052, 14.475], [-2.001, 9.341, 14.453], [-3.934, 7.456, 14.463], [-5.823, 5.545, 14.475], [-7.788, 3.729, 14.446], [-7.768, 5.606, 12.607], [-7.768, -1.869, 12.607], [0.0, 1.869, 12.607], [-1.942, 0.0, 12.607], [-3.884, -1.869, 12.607], [-5.826, 7.475, 12.607], [-7.768, 1.869, 12.607], [0.0, 5.606, 12.607], [-1.942, 3.737, 12.607], [-3.884, 1.869, 12.607], [-5.826, 0.0, 12.607], [-9.71, 3.737, 12.607], [-1.942, 7.475, 12.607], [-3.884, 5.606, 12.607], [-5.826, 3.737, 12.607], [-5.826, 5.606, 10.711], [-5.826, -1.869, 10.711], [-7.768, -3.737, 10.711], [-9.71, 5.606, 10.711], [-1.942, 9.343, 10.711], [-3.884, 7.475, 10.711], [-5.826, 1.869, 10.711], [-7.768, 0.0, 10.711], [-9.71, -1.869, 10.711], [-1.942, 1.869, 10.711], [-3.884, 0.0, 10.711], [-7.768, 3.737, 10.711], [-9.71, 1.869, 10.711], [-1.942, 5.606, 10.711], [-3.884, 3.737, 10.711], [-3.884, 5.606, 8.803], [-3.884, -1.869, 8.803], [-5.826, 7.475, 8.803], [-7.768, 5.606, 8.803], [-9.71, 3.737, 8.803], [-1.942, 7.475, 8.803], [-3.884, 1.869, 8.803], [-5.826, 0.0, 8.803], [-7.768, -1.869, 8.803], [-9.71, -3.737, 8.803], [-1.942, 0.0, 8.803], [-5.826, 3.737, 8.803], [-7.768, 1.869, 8.803], [-9.71, 0.0, 8.803], [-1.942, 3.737, 8.803], [-1.942, 5.606, 7.0], [-1.942, 9.343, 7.0], [-3.884, 7.475, 7.0], [-5.826, 5.606, 7.0], [-7.768, 3.737, 7.0], [0.0, 7.475, 7.0], [-1.942, 1.869, 7.0], [-3.884, 0.0, 7.0], [-5.826, -1.869, 7.0], [-7.768, -3.737, 7.0], [0.0, 0.0, 7.0], [-3.884, 3.737, 7.0], [-5.826, 1.869, 7.0], [-7.768, 0.0, 7.0], [0.0, 3.737, 7.0]]}, "structure_after_dft": {"cell_A": [[0.0, 11.212, 0.0], [-9.71, -5.606, 0.0], [0.0, 0.0, 26.888]], "symbols": ["Mo", "S", "Se", "Mo", "S", "Se", "Mo", "S", "Se", "Mo", "S", "Se", "Mo", "S", "Se", "Mo", "S", "Se", "Mo", "S", "Se", "Mo", "S", "Se", "Mo", "S", "Se", "Mo", "S", "Se", "Mo", "S", "Se", "Mo", "S", "Se", "Rh", "Rh", "Rh", "Rh", "Rh", "Rh", "Rh", "Rh", "Rh", "Rh", "Rh", "Rh", "Rh", "Rh", "Rh", "Rh", "Rh", "Rh", "Rh", "Rh", "Rh", "Rh", "Rh", "Rh", "Rh", "Rh", "Rh", "Rh", "Rh", "Rh", "Rh", "Rh", "Rh", "Rh", "Rh", "Rh", "Rh", "Rh", "Rh", "Rh", "Rh", "Rh", "Rh", "Rh", "Rh", "Rh", "Rh", "Rh", "Rh", "Rh", "Rh", "Rh", "Rh", "Rh", "Rh", "Rh", "Rh", "Rh", "Rh", "Rh", "Rh", "Rh", "Rh", "Rh", "Rh", "Rh", "Rh", "Rh", "Rh", "Rh", "Rh", "Rh", "Rh", "Rh", "Rh"], "positions_A": [[-9.095, -3.536, 18.146], [-9.123, -1.693, 16.617], [-9.106, -1.655, 19.822], [-5.837, -3.526, 18.19], [-5.836, -1.704, 16.654], [-5.838, -1.64, 19.853], [-7.472, -0.758, 18.124], [-7.488, 1.04, 16.491], [-7.44, 1.169, 19.722], [-9.063, 2.073, 18.028], [-8.995, 4.0, 16.483], [-9.048, 3.918, 19.753], [-4.202, -0.758, 18.125], [-4.18, 1.041, 16.495], [-4.237, 1.168, 19.725], [-5.836, 2.064, 18.008], [-5.837, 4.087, 16.397], [-5.838, 3.901, 19.724], [-7.442, 4.909, 18.088], [-7.443, 6.82, 16.616], [-7.477, 6.728, 19.845], [-0.956, -0.728, 18.102], [-0.924, 1.122, 16.502], [-1.03, 1.137, 19.781], [-2.61, 2.073, 18.035], [-2.678, 3.994, 16.489], [-2.626, 3.92, 19.757], [-4.232, 4.908, 18.089], [-4.232, 6.818, 16.615], [-4.196, 6.729, 19.844], [-1.01, 4.876, 18.102], [-1.041, 6.725, 16.499], [-0.934, 6.744, 19.776], [-2.579, 7.677, 18.143], [-2.551, 9.521, 16.614], [-2.568, 9.555, 19.821], [-0.024, -0.029, 14.553], [0.043, 3.743, 14.451], [-1.897, 1.882, 14.478], [-3.898, 0.042, 14.434], [-5.827, -1.844, 14.46], [-7.732, -3.744, 14.454], [-0.047, 7.489, 14.483], [-1.922, 5.58, 14.547], [-3.857, 3.732, 14.425], [-5.831, 2.061, 15.139], [-7.756, 0.041, 14.432], [-1.986, 9.349, 14.449], [-3.922, 7.467, 14.455], [-5.827, 5.545, 14.461], [-7.8, 3.734, 14.425], [-7.768, 5.606, 12.61], [-7.768, -1.869, 12.61], [0.0, 1.869, 12.61], [-1.942, 0.0, 12.61], [-3.884, -1.869, 12.61], [-5.826, 7.475, 12.61], [-7.768, 1.869, 12.61], [0.0, 5.606, 12.61], [-1.942, 3.737, 12.61], [-3.884, 1.869, 12.61], [-5.826, 0.0, 12.61], [-9.71, 3.737, 12.61], [-1.942, 7.475, 12.61], [-3.884, 5.606, 12.61], [-5.826, 3.737, 12.61], [-5.826, 5.606, 10.724], [-5.826, -1.869, 10.724], [-7.768, -3.737, 10.724], [-9.71, 5.606, 10.724], [-1.942, 9.343, 10.724], [-3.884, 7.475, 10.724], [-5.826, 1.869, 10.724], [-7.768, 0.0, 10.724], [-9.71, -1.869, 10.724], [-1.942, 1.869, 10.724], [-3.884, 0.0, 10.724], [-7.768, 3.737, 10.724], [-9.71, 1.869, 10.724], [-1.942, 5.606, 10.724], [-3.884, 3.737, 10.724], [-3.884, 5.606, 8.826], [-3.884, -1.869, 8.826], [-5.826, 7.475, 8.826], [-7.768, 5.606, 8.826], [-9.71, 3.737, 8.826], [-1.942, 7.475, 8.826], [-3.884, 1.869, 8.826], [-5.826, 0.0, 8.826], [-7.768, -1.869, 8.826], [-9.71, -3.737, 8.826], [-1.942, 0.0, 8.826], [-5.826, 3.737, 8.826], [-7.768, 1.869, 8.826], [-9.71, 0.0, 8.826], [-1.942, 3.737, 8.826], [-1.942, 5.606, 7.022], [-1.942, 9.343, 7.022], [-3.884, 7.475, 7.022], [-5.826, 5.606, 7.022], [-7.768, 3.737, 7.022], [0.0, 7.475, 7.022], [-1.942, 1.869, 7.022], [-3.884, 0.0, 7.022], [-5.826, -1.869, 7.022], [-7.768, -3.737, 7.022], [0.0, 0.0, 7.022], [-3.884, 3.737, 7.022], [-5.826, 1.869, 7.022], [-7.768, 0.0, 7.022], [0.0, 3.737, 7.022]]}}, {"contact_thickness": "6 planes", "contact_strains": [0.0255, -0.0132], "area_A2": 108.87, "weight": 0.5, "values": {"electron_barrier_eV": 0.756, "hole_barrier_eV": 1.191, "work_function_of_slab_underside_eV": 5.194, "vacuum_level_change_on_adding_sheet_eV": -0.837, "rigid_work_of_separation_J_per_m2": 1.981, "spacing_between_outer_planes_A": 2.044}, "largest_force_eV_per_A": 0.031, "structure_from_learned_potential": {"cell_A": [[0.0, 11.212, 0.0], [-9.71, -5.606, 0.0], [0.0, 0.0, 28.786]], "symbols": ["Mo", "S", "Se", "Mo", "S", "Se", "Mo", "S", "Se", "Mo", "S", "Se", "Mo", "S", "Se", "Mo", "S", "Se", "Mo", "S", "Se", "Mo", "S", "Se", "Mo", "S", "Se", "Mo", "S", "Se", "Mo", "S", "Se", "Mo", "S", "Se", "Rh", "Rh", "Rh", "Rh", "Rh", "Rh", "Rh", "Rh", "Rh", "Rh", "Rh", "Rh", "Rh", "Rh", "Rh", "Rh", "Rh", "Rh", "Rh", "Rh", "Rh", "Rh", "Rh", "Rh", "Rh", "Rh", "Rh", "Rh", "Rh", "Rh", "Rh", "Rh", "Rh", "Rh", "Rh", "Rh", "Rh", "Rh", "Rh", "Rh", "Rh", "Rh", "Rh", "Rh", "Rh", "Rh", "Rh", "Rh", "Rh", "Rh", "Rh", "Rh", "Rh", "Rh", "Rh", "Rh", "Rh", "Rh", "Rh", "Rh", "Rh", "Rh", "Rh", "Rh", "Rh", "Rh", "Rh", "Rh", "Rh", "Rh", "Rh", "Rh", "Rh", "Rh", "Rh", "Rh", "Rh", "Rh", "Rh", "Rh", "Rh", "Rh", "Rh", "Rh", "Rh", "Rh", "Rh", "Rh", "Rh", "Rh"], "positions_A": [[-9.305, -3.318, 20.095], [-9.324, -1.493, 18.548], [-9.296, -1.427, 21.743], [-6.038, -3.316, 20.105], [-6.026, -1.499, 18.556], [-6.039, -1.422, 21.745], [-7.669, -0.535, 20.035], [-7.667, 1.294, 18.43], [-7.66, 1.37, 21.656], [-9.276, 2.289, 19.978], [-9.216, 4.232, 18.434], [-9.276, 4.135, 21.702], [-4.417, -0.527, 20.035], [-4.416, 1.304, 18.426], [-4.462, 1.358, 21.687], [-6.049, 2.291, 19.97], [-6.07, 4.261, 18.457], [-6.05, 4.133, 21.703], [-7.665, 5.131, 20.06], [-7.668, 7.019, 18.577], [-7.673, 6.963, 21.786], [-1.179, -0.501, 20.051], [-1.198, 1.373, 18.521], [-1.233, 1.355, 21.747], [-2.844, 2.288, 20.034], [-2.897, 4.164, 18.478], [-2.823, 4.152, 21.728], [-4.433, 5.117, 20.063], [-4.418, 6.997, 18.552], [-4.393, 6.967, 21.768], [-1.21, 5.082, 20.042], [-1.207, 6.92, 18.439], [-1.149, 6.961, 21.703], [-2.776, 7.893, 20.056], [-2.732, 9.748, 18.507], [-2.792, 9.77, 21.729], [-0.01, -0.043, 16.372], [0.032, 3.748, 16.351], [-1.882, 1.863, 16.355], [-3.876, 0.035, 16.381], [-5.841, -1.857, 16.352], [-7.758, -3.767, 16.366], [-0.05, 7.488, 16.377], [-1.946, 5.616, 16.384], [-3.829, 3.732, 16.347], [-5.798, 1.892, 16.376], [-7.77, 0.053, 16.371], [-2.001, 9.341, 16.349], [-3.934, 7.455, 16.358], [-5.823, 5.544, 16.371], [-7.789, 3.728, 16.342], [-7.768, 5.606, 14.504], [-7.768, -1.869, 14.504], [0.0, 1.869, 14.504], [-1.942, 0.0, 14.504], [-3.884, -1.869, 14.504], [-5.826, 7.475, 14.504], [-7.768, 1.869, 14.504], [0.0, 5.606, 14.504], [-1.942, 3.737, 14.504], [-3.884, 1.869, 14.504], [-5.826, 0.0, 14.504], [-9.71, 3.737, 14.504], [-1.942, 7.475, 14.504], [-3.884, 5.606, 14.504], [-5.826, 3.737, 14.504], [-5.826, 5.606, 12.612], [-5.826, -1.869, 12.612], [-7.768, -3.737, 12.612], [-9.71, 5.606, 12.612], [-1.942, 9.343, 12.612], [-3.884, 7.475, 12.612], [-5.826, 1.869, 12.612], [-7.768, 0.0, 12.612], [-9.71, -1.869, 12.612], [-1.942, 1.869, 12.612], [-3.884, 0.0, 12.612], [-7.768, 3.737, 12.612], [-9.71, 1.869, 12.612], [-1.942, 5.606, 12.612], [-3.884, 3.737, 12.612], [-3.884, 5.606, 10.703], [-3.884, -1.869, 10.703], [-5.826, 7.475, 10.703], [-7.768, 5.606, 10.703], [-9.71, 3.737, 10.703], [-1.942, 7.475, 10.703], [-3.884, 1.869, 10.703], [-5.826, 0.0, 10.703], [-7.768, -1.869, 10.703], [-9.71, -3.737, 10.703], [-1.942, 0.0, 10.703], [-5.826, 3.737, 10.703], [-7.768, 1.869, 10.703], [-9.71, 0.0, 10.703], [-1.942, 3.737, 10.703], [-1.942, 5.606, 8.804], [-1.942, 9.343, 8.804], [-3.884, 7.475, 8.804], [-5.826, 5.606, 8.804], [-7.768, 3.737, 8.804], [0.0, 7.475, 8.804], [-1.942, 1.869, 8.804], [-3.884, 0.0, 8.804], [-5.826, -1.869, 8.804], [-7.768, -3.737, 8.804], [0.0, 0.0, 8.804], [-3.884, 3.737, 8.804], [-5.826, 1.869, 8.804], [-7.768, 0.0, 8.804], [0.0, 3.737, 8.804], [-9.71, 0.0, 7.0], [-9.71, 3.737, 7.0], [-1.942, 7.475, 7.0], [-3.884, 5.606, 7.0], [-5.826, 3.737, 7.0], [-7.768, 1.869, 7.0], [-9.71, -3.737, 7.0], [-1.942, 0.0, 7.0], [-3.884, -1.869, 7.0], [-5.826, 7.475, 7.0], [-7.768, 5.606, 7.0], [-1.942, 3.737, 7.0], [-3.884, 1.869, 7.0], [-5.826, 0.0, 7.0], [-7.768, -1.869, 7.0]]}, "structure_after_dft": {"cell_A": [[0.0, 11.212, 0.0], [-9.71, -5.606, 0.0], [0.0, 0.0, 28.786]], "symbols": ["Mo", "S", "Se", "Mo", "S", "Se", "Mo", "S", "Se", "Mo", "S", "Se", "Mo", "S", "Se", "Mo", "S", "Se", "Mo", "S", "Se", "Mo", "S", "Se", "Mo", "S", "Se", "Mo", "S", "Se", "Mo", "S", "Se", "Mo", "S", "Se", "Rh", "Rh", "Rh", "Rh", "Rh", "Rh", "Rh", "Rh", "Rh", "Rh", "Rh", "Rh", "Rh", "Rh", "Rh", "Rh", "Rh", "Rh", "Rh", "Rh", "Rh", "Rh", "Rh", "Rh", "Rh", "Rh", "Rh", "Rh", "Rh", "Rh", "Rh", "Rh", "Rh", "Rh", "Rh", "Rh", "Rh", "Rh", "Rh", "Rh", "Rh", "Rh", "Rh", "Rh", "Rh", "Rh", "Rh", "Rh", "Rh", "Rh", "Rh", "Rh", "Rh", "Rh", "Rh", "Rh", "Rh", "Rh", "Rh", "Rh", "Rh", "Rh", "Rh", "Rh", "Rh", "Rh", "Rh", "Rh", "Rh", "Rh", "Rh", "Rh", "Rh", "Rh", "Rh", "Rh", "Rh", "Rh", "Rh", "Rh", "Rh", "Rh", "Rh", "Rh", "Rh", "Rh", "Rh", "Rh", "Rh", "Rh"], "positions_A": [[-9.092, -3.544, 20.042], [-9.117, -1.701, 18.512], [-9.102, -1.667, 21.722], [-5.832, -3.536, 20.086], [-5.832, -1.714, 18.55], [-5.832, -1.652, 21.752], [-7.467, -0.771, 20.024], [-7.485, 1.028, 18.392], [-7.432, 1.156, 21.624], [-9.058, 2.059, 19.934], [-8.994, 3.977, 18.39], [-9.042, 3.909, 21.654], [-4.197, -0.77, 20.024], [-4.179, 1.03, 18.391], [-4.234, 1.155, 21.625], [-5.832, 2.054, 19.907], [-5.833, 4.079, 18.289], [-5.833, 3.892, 21.621], [-7.437, 4.898, 19.984], [-7.44, 6.81, 18.512], [-7.473, 6.718, 21.74], [-0.951, -0.74, 20.0], [-0.924, 1.114, 18.403], [-1.024, 1.125, 21.682], [-2.607, 2.059, 19.938], [-2.671, 3.973, 18.395], [-2.623, 3.909, 21.656], [-4.228, 4.897, 19.985], [-4.225, 6.809, 18.511], [-4.191, 6.719, 21.74], [-1.004, 4.865, 20.001], [-1.032, 6.716, 18.401], [-0.93, 6.732, 21.68], [-2.572, 7.668, 20.041], [-2.547, 9.512, 18.51], [-2.562, 9.545, 21.72], [-0.019, -0.015, 16.403], [0.04, 3.745, 16.34], [-1.901, 1.879, 16.36], [-3.896, 0.044, 16.324], [-5.827, -1.841, 16.345], [-7.735, -3.75, 16.347], [-0.041, 7.485, 16.363], [-1.924, 5.594, 16.398], [-3.85, 3.739, 16.326], [-5.825, 2.068, 17.036], [-7.755, 0.046, 16.324], [-1.982, 9.35, 16.34], [-3.918, 7.462, 16.347], [-5.826, 5.543, 16.34], [-7.802, 3.739, 16.324], [-7.768, 5.606, 14.495], [-7.768, -1.869, 14.495], [0.0, 1.869, 14.495], [-1.942, 0.0, 14.495], [-3.884, -1.869, 14.495], [-5.826, 7.475, 14.495], [-7.768, 1.869, 14.495], [0.0, 5.606, 14.495], [-1.942, 3.737, 14.495], [-3.884, 1.869, 14.495], [-5.826, 0.0, 14.495], [-9.71, 3.737, 14.495], [-1.942, 7.475, 14.495], [-3.884, 5.606, 14.495], [-5.826, 3.737, 14.495], [-5.826, 5.606, 12.626], [-5.826, -1.869, 12.626], [-7.768, -3.737, 12.626], [-9.71, 5.606, 12.626], [-1.942, 9.343, 12.626], [-3.884, 7.475, 12.626], [-5.826, 1.869, 12.626], [-7.768, 0.0, 12.626], [-9.71, -1.869, 12.626], [-1.942, 1.869, 12.626], [-3.884, 0.0, 12.626], [-7.768, 3.737, 12.626], [-9.71, 1.869, 12.626], [-1.942, 5.606, 12.626], [-3.884, 3.737, 12.626], [-3.884, 5.606, 10.726], [-3.884, -1.869, 10.726], [-5.826, 7.475, 10.726], [-7.768, 5.606, 10.726], [-9.71, 3.737, 10.726], [-1.942, 7.475, 10.726], [-3.884, 1.869, 10.726], [-5.826, 0.0, 10.726], [-7.768, -1.869, 10.726], [-9.71, -3.737, 10.726], [-1.942, 0.0, 10.726], [-5.826, 3.737, 10.726], [-7.768, 1.869, 10.726], [-9.71, 0.0, 10.726], [-1.942, 3.737, 10.726], [-1.942, 5.606, 8.835], [-1.942, 9.343, 8.835], [-3.884, 7.475, 8.835], [-5.826, 5.606, 8.835], [-7.768, 3.737, 8.835], [0.0, 7.475, 8.835], [-1.942, 1.869, 8.835], [-3.884, 0.0, 8.835], [-5.826, -1.869, 8.835], [-7.768, -3.737, 8.835], [0.0, 0.0, 8.835], [-3.884, 3.737, 8.835], [-5.826, 1.869, 8.835], [-7.768, 0.0, 8.835], [0.0, 3.737, 8.835], [-9.71, 0.0, 7.034], [-9.71, 3.737, 7.034], [-1.942, 7.475, 7.034], [-3.884, 5.606, 7.034], [-5.826, 3.737, 7.034], [-7.768, 1.869, 7.034], [-9.71, -3.737, 7.034], [-1.942, 0.0, 7.034], [-3.884, -1.869, 7.034], [-5.826, 7.475, 7.034], [-7.768, 5.606, 7.034], [-1.942, 3.737, 7.034], [-3.884, 1.869, 7.034], [-5.826, 0.0, 7.034], [-7.768, -1.869, 7.034]]}}], "notes_on_the_results": {"notes": ["in the first cell, the contact's top atoms have rearranged, by up to 0.65 Å over the learned potential's relaxation and DFT's, while the slab's underside was held flat, so the barriers and the step in the vacuum level include any change that this makes in the contact", "in the second cell, the contact's top atoms have rearranged, by up to 0.67 Å over the learned potential's relaxation and DFT's, while the slab's underside was held flat, so the barriers and the step in the vacuum level include any change that this makes in the contact", "the sheet is polar, so its ionisation energy and affinity are those of the side that faces the contact; on the free sheet's far side the vacuum level differs from that side's by −0.74 eV, in r²SCAN", "the sheet is chemically bound, by over 1 J/m², so mixed states may lie in its gap, and the barriers only say where the free sheet's edges would lie"]}, "run_times": ["starting structure from the learned potential PET-MAD, 2 runs (111 to 126 atoms): 61 to 63 s each on 16 vCPUs (Intel Xeon).", "r²SCAN+rVV10 relaxation in our DFT code, 2 runs (111 to 126 atoms): 1,877 to 2,573 s each on 60 vCPUs (AMD EPYC, Intel Xeon).", "r²SCAN+rVV10 single point in our DFT code, 2 runs (111 to 126 atoms): 229 to 301 s each on 60 vCPUs (AMD EPYC).", "r²SCAN+rVV10 single points on the whole and its two parts in our DFT code, 2 runs (111 to 126 atoms): 243 to 377 s each on 60 vCPUs (Intel Xeon)."]}